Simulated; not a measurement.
{"formula": "AgBi5Te8", "space_group": "F-43m", "property": "surface energy and band edges", "of": {"face": "(3 1 1)", "terminations": ["half a plane of Te, with Te at 0.10 Å beneath it as cut", "half a plane of Te, with Bi at 0.84 Å beneath it as cut"]}, "method": {"name": "r²SCAN+rVV10 on a slab", "program": "dft"}, "notes": ["The cut leaves half of one plane on each side, and a face that ends in a whole plane can have very different values.", "The cut breaks 7.3 Bi–Te (2.98 to 3.17 Å) and 0.7 Ag–Te (2.82 Å) bonds per nm², for the two new faces together.", "The slab's two sides differ, so its energy and stress are their means, and any pair of numbers is in the order of the terminations.", "The slab is bare and stoichiometric. A learned potential (PET-OMat) chose its cut.", "The values leave out spin–orbit coupling.", "The remaining notes are on the crystal's structure and ground state.", "The ground state's two gaps alone don't show whether spin–orbit coupling has inverted the bands.", "r²SCAN+rVV10 puts Cu's and Ag's filled d levels too high, so such a compound's gap is typically 0.6 to 1.1 eV too narrow, and can close.", "With spin–orbit coupling a gap in r²SCAN+rVV10 is usually too narrow, unless the bands are inverted, so it needn't be nearer the real one than the gap without."], "caution": "Some of these results are doubtful; see the notes after them.", "values": {"mean_surface_energy_J_per_m2": null, "ionisation_energy_eV": null, "electron_affinity_eV": null}, "structure": {"cell": {"a": 12.811}, "sites": [["Ag", "4a", 0, 0, 0], ["Bi", "4c", 0.25, 0.25, 0.25], ["Bi", "16e", 0.6308, 0.6308, 0.6308], ["Te", "16e", 0.3843, 0.3843, 0.3843], ["Te", "16e", 0.8728, 0.8728, 0.8728]], "relaxed_in": "r²SCAN+rVV10", "starting_structure": "a calculated one from the Alexandria database", "slab": {"atoms": 70, "thickness_A": 19.3, "surface_cell": {"a": 9.06, "b": 15.69, "gamma": 106.8}}}, "ground_state": {"method": "r²SCAN+rVV10", "program": "dft", "energy_above_hull_meV_per_atom": 90, "magnetic_order": "none"}, "notes_on_the_results": {"notes": ["As cut, the slab has an electric field inside, from a polar cut or from charge that passes between its sides, and it wasn't relaxed. Another termination of this face needn't have one. Such a field tilts a slab's levels, and makes its energy depend on its thickness. So its figures are unreliable, and none is given as a value."], "on_the_method": {"known_error": "None applies, since it gives no value."}}, "run_times": {"this_property": ["The learned potential PET-OMat, first guess at the structure, which DFT may not use (14 atoms): 9 s on 4 vCPUs (AMD EPYC).", "The learned potential PET-OMat, screening and relaxations of candidate slabs, 5 runs (at most 128 atoms): from 69 s (1 face) to 5.8 min (8 faces) on 16 vCPUs (AMD EPYC), summing to 13 min.", "r²SCAN+rVV10 single point, 18 runs: from 7 s (14 atoms, 36 k-points) to 7.5 min (168 atoms, 4 k-points, cell with vacuum) on 16 vCPUs, summing to 43 min.", "r²SCAN+rVV10 single point, 5 runs (14 atoms): from 17 s (36 k-points) to 35 s (96 k-points) on 4 vCPUs, summing to 2.2 min.", "r²SCAN+rVV10 relaxation in a fixed cell, 5 runs (cell with vacuum): from 48 s (42 atoms, 4 k-points, 9 steps) to 41 min (168 atoms, 2 k-points, 25 steps) on 16 vCPUs, summing to 57 min.", "r²SCAN+rVV10 single point with band energies (70 atoms, 12 k-points, bands at 12 k-points, cell with vacuum): 2.4 min on 16 vCPUs (AMD EPYC).", "r²SCAN+rVV10 single point with band energies (168 atoms, 4 k-points, bands at 10 k-points, cell with vacuum): 20 min on 32 vCPUs (Intel Xeon).", "r²SCAN+rVV10 single point with band energies, 2 runs (14 atoms, bands at 1 k-point): 11 s (16 k-points) and 14 s (3×3×3 k-mesh) on 4 vCPUs (Intel Xeon).", "HSE06 single point with band energies (14 atoms, 3×3×3 k-mesh, bands at 4 k-points): 43 s on 16 vCPUs (AMD EPYC).", "Together these used 42 vCPU-hours.", "These runs were for 8 cuts of its faces together."]}}